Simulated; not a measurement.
{"formula": "NdCu2Si2", "space_group": "I4/mmm", "property": "plasma frequency and Fermi velocity", "method": {"name": "r²SCAN", "program": "Our DFT code and BoltzTraP2 26.3.1", "known_error": "In our tests on 28 metals, its plasma frequencies missed the measured ones by 13% in the median and were mostly too high, most of all in the magnets Fe and FeSn, at 1.7 and 2.6 times the measured."}, "notes": ["BoltzTraP2 interpolated the bands from 264 irreducible k-points. The sums over the Fermi surface are at 300 K, without spin–orbit coupling. The plasma frequency is Drude's, unscreened. All electrons are taken to have one mean free path λ, which isn't calculated. Correlations that make electrons heavier are left out.", "The remaining notes are on the crystal's structure and ground state.", "Nd is calculated as trivalent, with its 4f electrons held in the core, so their moment and levels are left out. Its PAW file is pslibrary's, regenerated with an added f projector that was set by agreement with VASP."], "values": {"plasma_frequency_eV": 5.26, "rms_fermi_velocity_1e5_m_per_s": 8.6, "resistivity_times_mean_free_path_1e-16_ohm_m2": 15.6, "lowest_plasma_frequency_eV": 5.23, "highest_plasma_frequency_eV": 5.31, "resistivity_times_mean_free_path_along_best_axis_1e-16_ohm_m2": 14.3, "resistivity_times_mean_free_path_along_worst_axis_1e-16_ohm_m2": 16.3}, "structure": {"cell": {"a": 4.067, "c": 9.898}, "sites": [["Nd", "2a", 0, 0, 0], ["Cu", "4d", 0, 0.5, 0.25], ["Si", "4e", 0, 0, 0.3783]], "relaxed_in": "r²SCAN", "starting_structure": "a calculated one from the Materials Project"}, "ground_state": {"method": "r²SCAN", "program": "our DFT code", "energy_above_hull_meV_per_atom": 0, "magnetic_order_without_4f_moments": "none"}, "notes_on_the_results": {"notes": ["The plasma frequency is 5.23 eV in the ab plane and 5.31 along c, with a root mean square of 5.26.", "The resistivity times λ is 16.3 × 10⁻¹⁶ Ω m² in the ab plane and 14.3 along c, with a harmonic mean of 15.6."]}, "run_times": {"this_property": ["Our DFT code, r²SCAN single point with band energies, 3 runs (5 atoms, 512 k-points): from 8 s (bands at 89 k-points) to 12 s (bands at 320 k-points) on 4 vCPUs (AMD EPYC), summing to 32 s.", "BoltzTraP2, band interpolation and Boltzmann transport, 2 runs (5 atoms, 3 bands): 8 s (89 irreducible k-points) and 10 s (264 irreducible k-points) on 4 vCPUs (Intel Xeon).", "Together these used 3.3 vCPU-minutes."]}}